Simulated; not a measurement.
{"formula": "K2HgPt(CN)6·2H2O", "space_group": "P2_1/c", "property": "band gap", "method": {"name": "HSE06, without phonons or spin–orbit coupling, but for the values that name the coupling", "program": "dft", "known_error": "We have no test on such crystals, and in our tests on nine compounds of Pd, Pt or Ir without moments, none an oxide, fluoride or chloride, HSE06 missed the measured gap by 0.3 eV on average, either way."}, "notes": ["If this gap lies between the filled and the empty d levels of Pt, excitations within that shell can absorb light far below it.", "The change that spin–orbit coupling makes to the gap is from HSE06 made self-consistent with it.", "Coordinates of k are in the reciprocal axes of the conventional cell."], "structure": {"cell": {"a": 9.928, "b": 6.704, "c": 11.064, "beta": 112.95}, "sites": [["K", "4e", 0.4387, 0.2373, 0.3645], ["Hg", "2a", 0, 0, 0], ["Pt", "2c", 0, 0, 0.5], ["C", "4e", 0.0608, 0.0487, 0.3521], ["C", "4e", 0.2076, 0.5321, 0.118], ["C", "4e", 0.213, 0.029, 0.0252], ["O", "4e", 0.3809, 0.6522, 0.8858], ["N", "4e", 0.1025, 0.0788, 0.269], ["N", "4e", 0.3296, 0.5543, 0.1869], ["N", "4e", 0.3349, 0.0508, 0.0434], ["H", "4e", 0.2776, 0.6218, 0.8553], ["H", "4e", 0.3843, 0.7614, 0.8292]], "relaxed_in": "r²SCAN+rVV10", "starting_structure": "a measured one from the Crystallography Open Database"}, "values": {"band_gap_eV": 3.78, "gap_type": "direct", "valence_top_at": "Γ", "conduction_bottom_at": "Γ", "least_direct_gap_eV": 3.78, "band_gap_with_spin_orbit_eV": 3.48, "least_direct_gap_with_spin_orbit_eV": 3.48}, "ground_state": {"method": "r²SCAN+rVV10", "program": "dft", "energy_above_hull_meV_per_atom": 251, "band_gap_eV": 2.94, "band_gap_with_spin_orbit_eV": 2.67, "magnetic_order": "none"}, "notes_on_the_results": {"notes": ["The conduction bands are as low at the zone-boundary point k = (0.5, 0, 0), to within 0.01 eV."]}, "run_times": {"this_property": ["HSE06 single point with band energies (44 atoms, 18 k-points, bands at 6 k-points): 43 s on 32 vCPUs (AMD EPYC).", "HSE06 single point with band energies (44 atoms, 9 k-points, bands at 1 k-point): 17 s on 16 vCPUs (AMD EPYC).", "HSE06+SOC single point with band energies (44 atoms, 9 k-points, bands at 1 k-point): 81 s on 32 vCPUs (AMD EPYC).", "Together these used 71 vCPU-minutes."]}}